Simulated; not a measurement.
{"subject": "Diffusion of one Si adatom on bare β-Mo₂N(001)", "series": ["Adatoms on bare β-Mo₂N(001), in which the adatom changes", "Si adatoms on bare faces of compounds and semiconductors, in which the substrate changes"], "substrate": "The cell has Mo₆₄N₃₂ and one adatom, in 12.01 × 12.01 Å at 90°, and is 21.9 Å high. The slab was cut from the bulk crystal, with 4 atomic layers. The lowest 2 are held at the bulk's places. The best arrangements from annealing with the learned potential PET-MAD-S were at most 0.01 eV lower in DFT. Its lattice constants are r²SCAN+rVV10's. In r²SCAN+rVV10 this slab is slightly lower with weak magnetic moments, which may be an artefact of the functional. The clean slab was relaxed in each semilocal method, also from one random shake, which found nothing lower by over 0.02 eV.", "method": {"rev-vdW-DF2": "Plane-wave PAW in the DFT code, with a cutoff of 510 eV (the middle of a smooth one), 3 × 3 k-points centred on Γ, Gaussian smearing of 0.15 eV extrapolated to zero, and a dipole correction. Sites and saddles were run without spin, unless a test of each found a lower magnetic state. Each site and saddle is converged to 0.03 eV/Å on DFT's own forces, and each saddle's DFT curvature along its path is negative or nearly zero, unless a doubt says otherwise. Forces had an SCF tolerance of 1e-6 eV an atom, which is looser than the default. Each energy had the default, and the program's search for lower electronic states. In a magnetic slab that search keeps the order of the slab's moments.", "r²SCAN+rVV10": "Converged in the same way in the same cell, with a cutoff of 510 eV. Its points began at rev-vdW-DF2's, and it had no search of its own for other sites or paths.", "RPBE": "Converged in the same way in the same cell, with a cutoff of 510 eV. Its points began at rev-vdW-DF2's, and it had no search of its own for other sites or paths.", "search": "The learned potential PET-MAD-S v1.6.0 and then PET-OMat-S v1.0.0, corrected to this case's 18 rev-vdW-DF2 points, proposed the structures. From 9 unlike places it found 2 sites and traced 1 path between sites. Exchange with the surface's atoms isn't covered. Every energy here is DFT's, but which sites a saddle joins, and the stability of each point in other directions, rest on that corrected potential.", "left_out": "The energies have no zero-point or thermal part, and no spin–orbit coupling. The cell is neutral, and the surface has no defects but those named."}, "known_errors": ["Against 87 measured barriers on flat faces, mostly of metals, r²SCAN+rVV10's median error is 26% (0.08 eV), more often too high than too low, which misses our mark of 20%. Between cases that share an adatom or a substrate and differ by over 0.1 eV, it has the right order in 169 of 186 pairs, with a mean error of 47% of the mean difference. The measurements have errors too, and those of different laboratories sometimes differ severalfold. Only 9 of them aren't on metals (Ge(001), Si(001), TiO2(110), graphene), and there the median error is 31% (0.09 eV), or 26% in PBEsol.", "Against 26 measured adsorption energies of metal atoms, nearly all on metals, r²SCAN+rVV10's median error is 26% (0.53 eV; always guessing the measured median gives 15%), and it binds too strongly in 21. That misses our mark of 10%.", "A harder search from other starts, begun on another potential, was made for 19 random cases of this sort (4 slower ones, on the less symmetric faces above all, had not ended, and may do worse). It changed 1 of 18 barriers by over 0.03 eV (+0.12 eV), and 3 more had a value in only one of the searches. Rearranged structures are only met by chance, and it met one over 0.1 eV below the usual search's lowest in 4 of those cases. In one its lowest site was 0.1 eV (3%) lower.", "Thicker or wider slabs of this sort weren't tried with an adatom."], "meanings": "An adsorption energy is from the clean slab and the free atom, and is negative where the atom binds. A barrier for hopping is the highest saddle on the lowest route that was found from the adatom's lowest site to a copy of it, less that site's energy. A structure counts as rearranged, and not as a site, if an atom of the slab has left its place, or if the adatom lies over 2 Å below where it would touch the slab from above (by covalent radii).", "doubts": ["Some of these results are doubtful; see the notes after them."], "energies_eV": {"barrier for hopping, in the easiest direction": {"rev-vdW-DF2": 1.439, "r²SCAN+rVV10": 1.579, "RPBE": 1.398}, "adsorption energy": {"rev-vdW-DF2": -5.56, "r²SCAN+rVV10": -5.811, "RPBE": -4.954}}, "agreement_between_methods": ["The barrier for hopping spans 0.181 eV among these 3 methods, or 12% of their mean size.", "The adsorption energy spans 0.857 eV among these 3 methods, or 16% of their mean size.", "They agree on the sign of each energy that more than one of them gives."], "rates_per_second": {"about": "At 25, 100, 250 and 400 °C, for crossing one copy of that saddle from the site that its barrier counts from, by transition-state theory with no tunnelling or recrossing. Every method takes rev-vdW-DF2's prefactors, which treat the adatom alone, on a held slab, as a quantum harmonic oscillator. The prefactors haven't been checked against measurements, and an error of 0.1 eV in a barrier changes a rate 49-fold at 25 °C and 5.6-fold at 400 °C.", "hopping, in the easiest direction": {"prefactor": "7.5e12, 7.4e12, 7.3e12, 7.2e12 (from vibrations of 7.2, 7.8 and 8.5 THz at the site, and 7.3 and 9.2 THz across the saddle)", "rev-vdW-DF2": "3.6e-12, 2.7e-7, 1.0e-1, 1.2e2", "r²SCAN+rVV10": "1.5e-14, 3.5e-9, 4.5e-3, 1.1e1", "RPBE": "1.8e-11, 9.7e-7, 2.5e-1, 2.5e2", "fastest_over_slowest": "1.1e3, 2.8e2, 55, 23"}}, "routes_in_rev-vdW-DF2": {"barrier for hopping, in the easiest direction": "Routes of this height span the whole plane. On the corrected potential one of them has 2 moves, of 3.0 and 3.0 Å, and advances by (-3.0, 3.0) Å."}, "sites_and_saddles_in_rev-vdW-DF2": {"lowest site": {"nearest_neighbours_A": "2 Mo at 2.53, 2 Mo at 2.55", "height_over_the_clean_slab's_outermost_atom_A": 1.18, "most_displaced_atom_of_the_slab": "N, by 0.10 Å", "adatom's_Bader_charge_e": -0.3, "adatom's_Hirshfeld_moment_muB": 0.0, "change_in_the_work_function_eV": 0.22, "atoms_around_the_adatom_A": "Si 0.00 0.00 0.00; Mo 1.47 -1.47 -1.44; Mo -1.47 1.47 -1.44; Mo 1.46 1.46 -1.49; Mo -1.46 -1.46 -1.49; Mo 0.00 0.00 -3.26; N -3.08 0.01 -1.24; N -0.01 3.08 -1.24; N 3.08 -0.01 -1.24; N 0.01 -3.08 -1.24; N 1.50 -1.50 -3.47; N -1.50 1.50 -3.47"}, "saddle of the hop": {"energy_over_the_lowest_site_eV": 1.439, "nearest_neighbours_A": "1 N at 2.30, 1 Mo at 2.44, 1 Mo at 2.47", "height_over_the_clean_slab's_outermost_atom_A": 1.59, "most_displaced_atom_of_the_slab": "Mo, by 0.12 Å", "adatom's_Bader_charge_e": 0.06, "adatom's_Hirshfeld_moment_muB": 0.0, "change_in_the_work_function_eV": 0.11, "adatom's_rough_share_of_the_motion_along_the_path": 0.93, "atoms_around_the_adatom_A": "Si 0.00 0.00 0.00; N -1.63 0.07 -1.62; Mo -0.06 -1.46 -1.95; Mo 0.00 1.65 -1.84; N 1.45 -2.99 -1.63; Mo 2.91 -1.42 -1.88; N 1.46 3.13 -1.59; Mo 2.92 1.55 -1.96; Mo -3.12 -1.48 -1.88; Mo 1.44 0.09 -3.66; Mo -3.10 1.56 -1.95; Mo -1.57 0.06 -3.76"}, "other site 1": {"energy_over_the_lowest_site_eV": 0.979, "nearest_neighbours_A": "1 N at 1.83, 2 Mo at 2.75, 2 Mo at 2.76", "height_over_the_clean_slab's_outermost_atom_A": 1.39, "most_displaced_atom_of_the_slab": "N, by 0.45 Å", "adatom's_Bader_charge_e": 0.25, "adatom's_Hirshfeld_moment_muB": 0.0, "change_in_the_work_function_eV": 0.1, "atoms_around_the_adatom_A": "Si 0.00 0.00 0.00; N 0.00 0.00 -1.83; Mo 1.56 1.56 -1.63; Mo -1.56 -1.56 -1.63; Mo -1.51 1.51 -1.75; Mo 1.51 -1.51 -1.75; Mo 0.00 0.00 -3.84"}}, "clean_surface": {"work_function_eV": {"rev-vdW-DF2": 4.14, "r²SCAN+rVV10": 3.77, "RPBE": 3.64}, "top_layer's_d_band_centre_from_the_Fermi_level_eV": {"rev-vdW-DF2": {"Mo": -0.27}}, "largest_Hirshfeld_moment_of_an_atom_muB": {"rev-vdW-DF2": 0.0, "r²SCAN+rVV10": 0.51, "RPBE": 0.0}}, "free_atom": {"moment_muB": {"rev-vdW-DF2": 2.0, "r²SCAN+rVV10": 2.0, "RPBE": 2.0}}, "notes_on_the_results": {"doubts": ["The clean slab is magnetic in r²SCAN+rVV10 (up to 0.51 μB on an atom), but not in rev-vdW-DF2 and RPBE. That magnetism may be an error of the functional, which its values then carry."]}, "run_times": ["r²SCAN+rVV10 relaxation of a clean slab (96 atoms): 3,805 s on 16 vCPUs (AMD EPYC).", "rev-vdW-DF2 relaxation of a clean slab, 2 runs (96 atoms): 217 to 707 s each on 16 vCPUs (AMD EPYC).", "search for sites and paths on the learned potential PET-MAD-S v1.6.0 (97 atoms): 197 s on 8 vCPUs (Intel Xeon).", "rev-vdW-DF2 single points that steer the search in the DFT code, 2 runs (97 atoms): 263 to 317 s each on 16 vCPUs (Intel Xeon 6975P-C).", "search for sites and paths on the learned potential PET-OMat-S v1.0.0, corrected to the DFT points so far, 2 runs (97 atoms): 111 to 224 s each on 8 vCPUs (AMD EPYC, Intel Xeon).", "rev-vdW-DF2 points that settle a minimum, and its search for lower states, in the DFT code, 2 runs (97 atoms): 709 to 738 s each on 16 vCPUs (AMD EPYC, Intel Xeon 6975P-C).", "rev-vdW-DF2 points that settle a saddle, and its search for lower states, in the DFT code (97 atoms): 1,115 s on 16 vCPUs (Intel Xeon).", "rev-vdW-DF2 single point of a clean slab, with the search for lower states, in the DFT code (96 atoms): 525 s on 16 vCPUs (AMD EPYC).", "rev-vdW-DF2 states of a free atom in the DFT code (1 atoms): 146 s on 8 vCPUs (AMD EPYC).", "rev-vdW-DF2 single points for the adatom's vibrations in the DFT code, 2 runs (97 atoms): 260 to 602 s each on 16 vCPUs (AMD EPYC, Intel Xeon).", "r²SCAN+rVV10 single point of a clean slab, with the search for lower states, in the DFT code (96 atoms): 1,159 s on 16 vCPUs (AMD EPYC).", "r²SCAN+rVV10 states of a free atom in the DFT code (1 atoms): 153 s on 8 vCPUs (AMD EPYC).", "r²SCAN+rVV10 points that settle a minimum, and its search for lower states, in the DFT code (97 atoms): 571 s on 32 vCPUs (AMD EPYC).", "r²SCAN+rVV10 points that settle a saddle, and its search for lower states, in the DFT code (97 atoms): 914 s on 32 vCPUs (AMD EPYC).", "RPBE relaxation of a clean slab, 2 runs (96 atoms): 234 to 774 s each on 16 vCPUs (AMD EPYC).", "RPBE single point of a clean slab, with the search for lower states, in the DFT code (96 atoms): 645 s on 16 vCPUs (AMD EPYC).", "RPBE states of a free atom in the DFT code (1 atoms): 94 s on 8 vCPUs (AMD EPYC 9755).", "RPBE points that settle a minimum, and its search for lower states, in the DFT code (97 atoms): 609 s on 16 vCPUs (AMD EPYC).", "RPBE points that settle a saddle, and its search for lower states, in the DFT code (97 atoms): 876 s on 16 vCPUs (Intel Xeon)."]}